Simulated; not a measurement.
{"formula": "Ca3Pd2Pt", "space_group": "Cmmm", "property": "relaxed structure and formation energy", "method": {"name": "r²SCAN", "program": "our DFT code", "known_error": "On alloys and other crystals with few anions or none in our tests, it missed measured formation enthalpies by 0.05 eV per atom and volumes by 1.5% on average. Its competing phases and elements may have used any of our builds. Put on one zero, their energies agreed within 0.13 meV per atom in nine of ten, but about one magnetic run in fifty ended in another state."}, "notes": ["A learned potential took the relaxation's first steps, and DFT finished it. No distortion of lower symmetry was looked for, except any that an order of spins or orbitals brings, so the crystal may be unstable against one.", "The values with spin–orbit coupling rest on a further run, with no atom moved. All the others leave it out. In our tests on six compounds, our DFT code and VASP differed by 0.01 eV per atom on average in the coupling's effect on the formation energy.", "The hull is built from a list of measured and predicted phases of these elements, in the same method. Most of those were relaxed by a learned potential and then loosely by DFT, which in a few left the potential's cell as it was.", "In our tests the cohesive energies of 22 transition metals missed by 0.4 eV per atom on average, and a compound carries its elements' errors in proportion.", "The states at the Fermi level are averaged over about 0.1 eV.", "A label such as Ca1 counts that element's sites, in the structure's order.", "The formation energy is relative to fcc Ca, fcc Pd (ferromagnetic in r²SCAN, unlike the real metal; the moments lower that metal by about 10 meV per Pd atom) and fcc Pt.", "Our list of phases has no other structure of this formula, so none was compared."], "values": {"formation_energy_eV_per_atom": -0.761, "energy_above_hull_meV_per_atom": 21, "cohesive_energy_eV_per_atom": 4.12, "band_gap_eV": 0.0, "states_at_fermi_level_per_eV_per_atom": 0.3, "unenhanced_sommerfeld_coefficient_mJ_per_K2_per_mol_of_atoms": 0.71, "density_g_per_cm3": 6.88, "volume_Å3_per_atom": 21.25, "magnetic_order": "none", "formation_energy_with_spin_orbit_eV_per_atom": -0.734, "band_gap_with_spin_orbit_eV": 0.0, "states_at_fermi_level_with_spin_orbit_per_eV_per_atom": 0.32, "dimensions_of_bonding": 3, "is_polar": false, "nearest_neighbours_Å": {"Ca–Pt": 2.98, "Ca–Pd": 3.01}, "neighbours": {"Ca1": "2 Pt at 2.98 Å, 6 Pd (2 at 3.01 and 4 at 3.03 Å) and 6 Ca (1 at 3.45 and 5 at 3.51 Å)", "Ca2": "3 Pt (2 at 3.00 and 1 at 3.02 Å), 5 Pd at 3.02 to 3.06 Å and 6 Ca at 3.41 to 3.55 Å", "Pd1": "8 Ca (4 at 3.03 and 4 at 3.06 Å) and 6 Pd (2 at 3.48 and 4 at 3.49 Å)", "Pd2": "8 Ca (4 at 3.01 and 4 at 3.02 Å), 4 Pt at 3.46 Å and 2 Pd at 3.48 Å", "Pd3": "8 Ca (4 at 3.03 and 4 at 3.04 Å), 2 Pt at 3.48 Å and 4 Pd (2 at 3.49 and 2 at 3.50 Å)", "Pt": "8 Ca (2 at 2.98, 4 at 3.00 and 2 at 3.02 Å) and 4 Pd (2 at 3.46 and 2 at 3.48 Å)"}, "shortest_distances_of_other_pairs_Å": {"Pt–Pt": 3.56}, "lowest_mixture_of_other_formulas": [{"formula": "Ca3Pt2", "space_group": "R-3", "share_of_atoms": 0.417, "formation_energy_eV_per_atom": -0.911, "structure_is_from": "the Materials Project"}, {"formula": "CaPd", "space_group": "Cmcm", "share_of_atoms": 0.333, "formation_energy_eV_per_atom": -0.67, "structure_is_by_analogy": true}, {"formula": "CaPd2", "space_group": "Fd-3m", "share_of_atoms": 0.25, "formation_energy_eV_per_atom": -0.716, "structure_is_from": "the Materials Project"}], "energy_above_that_mixture_meV_per_atom": 21}, "structure": {"cell": {"a": 4.941, "b": 14.832, "c": 6.959}, "sites": [["Ca", "4k", 0, 0, 0.2523], ["Ca", "8n", 0, 0.3316, 0.2551], ["Pd", "2b", 0.5, 0, 0], ["Pd", "2c", 0.5, 0, 0.5], ["Pd", "4i", 0, 0.1664, 0], ["Pt", "4j", 0, 0.1636, 0.5]], "relaxed_in": "r²SCAN", "before_relaxation": {"source": "a calculated one from the Alexandria database", "space_group": "Cmmm", "cell": {"a": 4.947, "b": 14.845, "c": 7.097}, "sites": [["Ca", "4k", 0, 0, 0.2518], ["Ca", "8n", 0, 0.3318, 0.2547], ["Pd", "2b", 0.5, 0, 0], ["Pd", "2c", 0.5, 0, 0.5], ["Pd", "4i", 0, 0.1668, 0], ["Pt", "4j", 0, 0.1638, 0.5]]}}, "notes_on_the_results": {"notes": ["The relaxed crystal is itself among the listed phases, one from Alexandria.", "No lower state came from starting with parallel spins."]}, "run_times": {"relaxation_and_ground_state": ["The learned potential PET-MAD, first guess at the structure, which DFT may not use (12 atoms): 12 s on 4 vCPUs (AMD EPYC).", "Our DFT code, r²SCAN single point, 4 runs (12 atoms): from 17 s to 42 s (both of those: 144 k-points, spin-polarised, light settings) on 4 vCPUs, summing to 1.9 min.", "Our DFT code, r²SCAN single point (12 atoms, 360 k-points): 10 s on 16 vCPUs (AMD EPYC).", "Our DFT code, r²SCAN relaxation (12 atoms, 144 k-points, 4 steps): 10 s on 16 vCPUs (AMD EPYC).", "Our DFT code, r²SCAN single point with band energies (12 atoms, 200 k-points, bands at 190 k-points): 13 s on 16 vCPUs (AMD EPYC).", "Our DFT code, r²SCAN single point with density of states (12 atoms, 72 k-points, 576-point k-mesh for the density of states): 12 s on 16 vCPUs (AMD EPYC).", "Our DFT code, r²SCAN+SOC single point with density of states (12 atoms, 72 k-points, 576-point k-mesh for the density of states): 39 s on 16 vCPUs (AMD EPYC).", "Together these used 31 vCPU-minutes."]}}